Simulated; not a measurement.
{"formula": "MgIn2Te2Se2", "space_group": "C2", "property": "Seebeck coefficient against doping and temperature", "of": {"carriers": "electrons"}, "method": {"name": "Boltzmann equation at a constant relaxation time, on r²SCAN's bands with spin–orbit coupling and without rVV10", "program": "The DFT code and BoltzTraP2 26.3.1", "known_error": "In our only tests with gaps over 1 eV in r²SCAN, on three oxides and TiCoSb, whose gaps reach 2.2 eV, it fell short of all 14 measured coefficients, typically by a third."}, "notes": ["BoltzTraP2 interpolated the bands from 264 k-points that symmetry leaves distinct, and misses further points near the edges by about 1 meV.", "Each mass is that of one parabolic band with as many electrons and the same conductivity or Seebeck coefficient.", "The values without an axis are for grains of all orientations side by side. In so low a symmetry the axes are the conductivity's principal ones, which are found anew at each doping and temperature.", "While one sign of carrier conducts, the coefficient depends on how the relaxation time changes with energy, and not on its length. The second set of values has scattering in proportion to the density of states, which in doped crystals missed measurements by more, nearly always falling short, and sometimes had the wrong sign.", "Doping only moves the Fermi level in the static crystal's bands, which is crude at 10²¹ per cm³. Phonon drag and polarons are left out, and whether the crystal can be so doped or so heated isn't calculated.", "The remaining notes are on the crystal's structure and ground state.", "The gap in r²SCAN+rVV10 is typically 20 to 30% too narrow, by our tests.", "With spin–orbit coupling a gap in r²SCAN+rVV10 is usually too narrow, so it needn't be nearer the real one than the gap without."], "caution": "Some of these results are doubtful; see the notes after them.", "structure": {"cell": {"a": 8.548, "b": 11.88, "c": 6.066, "beta": 133.76}, "sites": [["Mg", "2a", 0, 0, 0], ["In", "2a", 0, 0.5098, 0], ["In", "2b", 0, 0.2686, 0.5], ["Te", "4c", 0.225, 0.6492, 0.5089], ["Se", "4c", 0.2443, 0.8795, 0.9829]], "relaxed_in": "r²SCAN+rVV10", "starting_structure": "a calculated one, made by putting other elements into a structure from the Materials Project or the Crystallography Open Database and relaxing it with the learned potential PET-OMat"}, "values": {"net_doping_per_cm3": [1e+18, 1e+19, 1e+20, 1e+21], "seebeck_coefficient_microvolt_per_K": {"300 K": [-281, -113, -45, null], "600 K": [-379, -195, -92, null], "900 K": [-458, -270, -143, null]}, "seebeck_coefficient_with_scattering_by_density_of_states_microvolt_per_K": {"300 K": [-228, -71, 15, null], "600 K": [-314, -130, 3, null], "900 K": [-369, -178, -23, null]}, "seebeck_coefficient_by_axis_microvolt_per_K": {"best conducting": {"300 K": [-282, -114, -47, null], "600 K": [-380, -197, -99, null], "900 K": [-465, -278, -158, null]}, "second": {"300 K": [-282, -113, -44, null], "600 K": [-379, -195, -91, null], "900 K": [-456, -268, -140, null]}, "third": {"300 K": [-281, -113, -43, null], "600 K": [-378, -193, -85, null], "900 K": [-450, -261, -124, null]}}, "conductivity_over_relaxation_time_1e18_per_ohm_m_s": {"300 K": [0.14, 1.3, 9.0, null], "600 K": [0.12, 1.2, 8.5, null], "900 K": [0.1, 1.0, 7.6, null]}, "conductivity_over_relaxation_time_by_axis_1e18_per_ohm_m_s": {"best conducting": {"300 K": [0.16, 1.5, 10, null], "600 K": [0.14, 1.3, 10, null], "900 K": [0.12, 1.2, 9.3, null]}, "second": {"300 K": [0.13, 1.2, 8.5, null], "600 K": [0.12, 1.1, 8.0, null], "900 K": [0.099, 0.95, 7.1, null]}, "third": {"300 K": [0.13, 1.2, 8.0, null], "600 K": [0.11, 1.1, 7.5, null], "900 K": [0.094, 0.89, 6.5, null]}}, "undoped_seebeck_coefficient_microvolt_per_K": {"900 K": -394}, "undoped_seebeck_coefficient_with_scattering_by_density_of_states_microvolt_per_K": {"900 K": -782}, "undoped_seebeck_coefficient_by_axis_microvolt_per_K": {"best conducting": {"900 K": -72}, "second": {"900 K": -616}, "third": {"900 K": -790}}, "undoped_conductivity_over_relaxation_time_1e18_per_ohm_m_s": {"900 K": 0.00059}, "undoped_conductivity_over_relaxation_time_by_axis_1e18_per_ohm_m_s": {"best conducting": {"900 K": 0.00087}, "second": {"900 K": 0.00046}, "third": {"900 K": 0.00045}}, "undoped_carriers_of_each_sign_per_cm3": {"900 K": 4200000000000000.0}, "fermi_level_above_the_conduction_band_bottom_eV": {"300 K": [-0.01, 0.08, 0.31, null], "600 K": [-0.09, 0.05, 0.28, null], "900 K": [-0.21, -0.01, 0.24, null]}, "conductivity_mass_in_electron_masses": {"300 K": [0.2, 0.22, 0.31, null], "600 K": [0.23, 0.24, 0.33, null], "900 K": [0.27, 0.28, 0.37, null]}, "seebeck_mass_in_electron_masses": {"300 K": [0.19, 0.19, 0.32, null], "600 K": [0.2, 0.21, 0.35, null], "900 K": [0.25, 0.27, 0.41, null]}, "highest_power_factor_over_relaxation_time_1e10_W_per_m_K2_s": {"300 K": 3.4, "600 K": 13, "900 K": 26}, "doping_at_that_power_factor_per_cm3": {"300 K": 4e+20, "600 K": 5e+20, "900 K": 6e+20}, "seebeck_coefficient_at_that_power_factor_microvolt_per_K": {"300 K": -36, "600 K": -69, "900 K": -95}, "with_a_coefficient_of_at_least_100_microvolt_per_K": {"highest_power_factor_over_relaxation_time_1e10_W_per_m_K2_s": {"300 K": 1.7, "600 K": 6.1, "900 K": 25}, "doping_at_that_power_factor_per_cm3": {"300 K": 7e+18, "600 K": 7e+19, "900 K": 5e+20}, "seebeck_coefficient_at_that_power_factor_microvolt_per_K": {"300 K": -134, "600 K": -100, "900 K": -101}}, "gap_of_these_bands_eV": 1.44}, "ground_state": {"method": "r²SCAN+rVV10", "program": "dft", "energy_above_hull_meV_per_atom": 41, "magnetic_order": "none"}, "notes_on_the_results": {"notes": ["The bands have a gap of 1.44 eV, against a gap of 1.58 eV without spin–orbit coupling.", "Within 0.3 eV of their bottom, the conduction bands have minima at Γ (one valley) and at the zone-boundary point k = (1, 0, −0.5) (one valley, 0.28 eV higher). Here k is in the reciprocal axes of the conventional cell. Valleys with a barrier of under 15 meV between them count as one.", "The undoped values hang on the gap, and the coefficient above all on the assumption that electrons and holes have the same relaxation time. At 900 K they hold only for a perfect crystal, since a real one's defects can outnumber so few carriers. At 300 and 600 K the gap is too wide for the sums to give them.", "A null Seebeck coefficient at one doping is where the Fermi level would lie over 0.5 eV beyond the gap, which wasn't calculated.", "The highest power factor is sought among the dopings of 10¹⁷ to 10²¹ per cm³ that give the coefficient the carriers' own sign, and leave the Fermi level within 0.5 eV of the gap. At 300, 600 and 900 K it is still rising at one of those limits. At 300, 600 and 900 K its coefficient is under 100 μV/K in size, so the carriers' own conduction of heat would leave a poor thermoelectric."]}, "run_times": {"this_property": ["r²SCAN single point, 2 runs (7 atoms): 12 s (45 k-points) and 28 s (200 k-points) on 4 vCPUs (AMD EPYC).", "r²SCAN single point with band energies, 2 runs (7 atoms, 45 k-points): 16 s (bands at 20 k-points) and 34 s (bands at 109 k-points) on 4 vCPUs (AMD EPYC).", "r²SCAN+SOC single point with band energies, 3 runs (7 atoms, 45 k-points): from 24 s (bands at 63 k-points) to 42 s (bands at 97 k-points) on 16 vCPUs (Intel Xeon), summing to 97 s.", "BoltzTraP2, band interpolation and Boltzmann transport (7 atoms, 14 bands, 264 irreducible k-points): 8 s on 4 vCPUs (Intel Xeon).", "BoltzTraP2, band interpolation and search for valleys (7 atoms, 14 bands, 264 irreducible k-points): 3 s on 4 vCPUs (Intel Xeon).", "Together these used 33 vCPU-minutes."]}}